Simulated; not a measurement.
{"formula": "KTlTcCl6", "space_group": "P-31c", "property": "magnetocrystalline anisotropy and orbital moments", "method": {"name": "r²SCAN with spin–orbit coupling, in the projected form, by second variation", "program": "dft", "known_error": "On insulators with first-row d³ or high-spin d⁵ ions in our tests, it missed the measured anisotropy by up to 0.35 meV per magnetic atom. On eight of those in the DFT code, second variation missed by up to 0.13 meV, which was half of that crystal's measured value, and gave the wrong sign for one with a tiny anisotropy. r²SCAN has no unique form for spins that can tilt. On 60 random magnets with small cells, in the DFT code but with older PAW data and coarser k-meshes, the spin–orbit part in its multicollinear form, which we trust less, differed from the projected form's by a median of 21%, and had the other sign for 6. In the projected form, second variation came within 10% of self-consistent runs for 56 of the 58 of those that had both."}, "notes": ["These values belong to the calculated collinear order, which may well not be the real one, and another order would have others.", "In the calculated order, spins are opposed in all of the Tc–Tc pairs at 7.05 Å and in none at 7.44 Å. The real crystal's pattern can be another.", "With so heavy an element, second variation can be a third off a self-consistent result.", "With 4d and 5d ions we have set three insulators against measurements, whose sizes are uncertain by a factor of two or three. For SrRu₂O₆ and NaOsO₃ r²SCAN gave the measured easy axis, but a smaller size, by up to about five times, or fifteen with canting left out. For (NH₄)₂ReF₆, with rubidium standing in for its ammonium, it gave about twice the size that a powder's susceptibility suggests, and the other sign.", "The anisotropy is for 0 K, and includes the dipolar energy. We haven't tested the orbital moments against measurements.", "The remaining notes are on the crystal's structure and ground state.", "Without a U, the gap in r²SCAN+rVV10 of a compound with moments on an open d shell can be several times too narrow.", "r²SCAN+rVV10 can choose the wrong magnetic order, or give one to a crystal that really has none."], "caution": "Some of these results are doubtful; see the notes after them.", "structure": {"cell": {"a": 7.441, "c": 11.177}, "sites": [["K", "2c", "1/3", "2/3", 0.25], ["Tl", "2b", 0, 0, 0], ["Tc", "2d", "2/3", "1/3", 0.25], ["Cl", "12i", 0.0737, 0.4077, 0.6278]], "relaxed_in": "r²SCAN+rVV10", "starting_structure": "a calculated one from the Alexandria database"}, "values": {"anisotropy_constant_MJ_per_m3": 0.063, "anisotropy_energy_meV_per_magnetic_atom": 0.11, "easy_axis": "c", "direction_is_clear_of_the_known_error": false, "orbital_moments_μB": {"spins along c": {"Tc": -0.023, "Cl": 0.004}, "spins along [1 −1 0]": {"Tc": -0.023, "Cl": 0.004}}}, "ground_state": {"method": "r²SCAN+rVV10", "program": "dft", "energy_above_hull_meV_per_atom": 91, "magnetic_order": "antiferromagnetic"}, "notes_on_the_results": {"notes": ["Spin–orbit coupling is added to the collinear state by second variation. In r²SCAN the spin moments within atomic spheres are Tc ±2.06, Cl ±0.04 μB. Without spin–orbit coupling, and on a rough k-mesh, the gap is about 2.0 eV.", "The easy axis comes out as c. Spins at right angles to it, along [1 −1 0], cost 0.105 meV per magnetic atom more, so K = 0.063 MJ/m³. In our tests on insulators semilocal functionals have missed by as much as this K, so which direction is easiest is in some doubt.", "In meV per magnetic atom, the energy along [1 −1 0] less that along c is made of +0.113 from spin–orbit coupling in second variation and −0.008 from the dipolar fields between the atoms (without a sample's shape). Half the change in each element's spin–orbit energy is K +0.001, Tl −0.010, Tc +0.125, Cl +0.000. That splits what two elements cause together equally between them, and would add up to the first part if second order were exact.", "Orbital moments are means over a site's atoms, projected on orthogonalised (Löwdin) atomic orbitals, in second variation, and positive where parallel to the atom's spin.", "The dipolar part is summed over the spin density of the run without spin–orbit coupling. It leaves out each atom's field on itself, taking an atom to be all the points that lie nearest to it.", "In its projected form, r²SCAN sees the spin density only along the direction that is being tested, so a tilt of the spins away from that direction has no exchange field.", "The finest k-mesh has 144 points, with a smearing of 0.05 eV. The directions are compared by their free energies at that smearing. The PAW data and the cutoff, of 528 eV, are the defaults of the DFT code."]}, "run_times": {"this_property": ["r²SCAN single point (18 atoms, 18 k-points, spin-polarised): 48 s on 4 vCPUs (Intel Xeon).", "NumPy and SciPy, dipolar sum over the spin density: 44 s on 4 vCPUs (Intel Xeon).", "r²SCAN single point with force-theorem magnetic anisotropy, continued from the converged state, 2 runs (18 atoms, 18 k-points, spin-polarised): 2.1 min and 4.8 min (144-point k-mesh for the non-self-consistent bands) on 4 vCPUs (Intel Xeon).", "Together these used 34 vCPU-minutes."]}}